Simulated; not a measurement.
{"material": "amorphous Al₂Sr₂O₅ on 4H-SiC", "family": "amorphous insulators on GaN and silicon carbide", "design": {"channel": "4H-SiC", "host": "Sr", "guest": "Al", "share": 0.5, "nitrogen": 0}, "what": "one periodic stack of amorphous Al₂Sr₂O₅ and 4H-SiC(0001), with two interfaces", "formula": "Al24Sr24C120H24O72Si120", "method": "Quenched from the melt with the learned potential PET-MAD, and partly relaxed in r²SCAN with the channel's inner planes held. The barriers use this stack's line-up, HSE06 edges for the channel, and dielectric-dependent PBE0 edges for the vibrating glass. The channel is two mirrored halves, whose backs are capped with hydrogen and face each other across a gap.", "check_against_measurements": {"summary": "Barriers for holes were compared with 18 photoemission values from three groups, mostly of simple oxides on GaN. A change of insulator within one group's values was 0.63 eV off, against 1.03 eV for predicting no change, but among the metal oxides alone it was hardly better than predicting no change. Barriers for electrons failed the same check (1.6 eV off, no better than no change), and oxynitrides, the interface's own dipole and the other properties are unchecked.", "properties": {"barrier for holes": {"bar": "missed, with an error in a change of 0.63 eV, where 0.5 was allowed and predicting no change gives 1.03", "least_change_taken_as_resolved": "0.65 eV"}}, "failed": {"barrier for electrons": "an error in a change of 1.63 eV, against a bar of 0.50 and 1.60 for predicting no change"}}, "known_limit": "Against 12 measured cases on GaN and SiC, ten of this method's conduction edges were within about 0.8 eV, as often high as low. MgO's was about 3 eV too low, and that of an oxide of Al and Ti 1.5 eV too high. So a change in the barrier for electrons between insulators was no better than predicting none.", "caveats": ["By our own rule, a cell is partly crystallised if its cations' strongest Bragg peak is over half a perfect crystal's. Glassy ones have 0.15 to 0.4 of it, and some lie between.", "The hybrid's gaps of these glasses can miss those of real films by about 2 eV either way. Silica's is 9.9 eV against a measured 8.9 (Afanas'ev and Stesmans, 2000), and MgO's barriers on GaN are 2.3 eV for holes and 0.1 for electrons, against a measured 1.2 and 2.8 (Supardan and colleagues, 2019)."], "against_photoemission": "This very pair wasn't compared. In the check's Al₂O₃ on 4H-SiC, the insulator's conduction edge over the channel's valence edge is 0.82 eV below one group's measured value, and the barrier for holes is 0.71 eV above one group's measured value. In the check's Al₂Hf₂O₇ on 4H-SiC, the insulator's conduction edge over the channel's valence edge is 0.24 eV below one group's measured value, and the barrier for holes is 1.01 eV above one group's measured value. This design may miss by another amount.", "quench_ps": 13.8, "partly_crystallised": false, "strongest_bragg_peak_of_the_cations": 0.133, "barriers_ev": {"electrons": 0.118, "holes": 2.888}, "r2scan_gap_at_one_k_point_ev": 1.657, "largest_force_left_ev_angstrom": 0.091, "structure_from_learned_potential": {"lattice_angstrom": [[9.228, 5.328, 0.0], [-9.228, 5.328, 0.0], [0.0, 0.0, 48.483]], "sites_fractional": [["Si", 0.0099, 0.5072, 0.565], ["Si", 0.1725, 0.8353, 0.565], ["Si", 0.005, 0.9964, 0.5669], ["Si", 0.1671, 0.334, 0.5656], ["Si", 0.3372, 0.6684, 0.5633], ["Si", 0.3379, 0.1674, 0.5672], ["Si", 0.4938, 0.5, 0.5643], ["Si", 0.6669, 0.8314, 0.5653], ["Si", 0.507, 0.9981, 0.5656], ["Si", 0.6702, 0.3366, 0.5678], ["Si", 0.8391, 0.6677, 0.5646], ["Si", 0.8384, 0.1696, 0.5674], ["C", 0.1735, 0.6719, 0.5513], ["C", 0.3393, 0.0017, 0.5532], ["C", 0.1687, 0.1659, 0.5537], ["C", 0.33, 0.4998, 0.5509], ["C", 0.5034, 0.8328, 0.5513], ["C", 0.5024, 0.335, 0.5534], ["C", 0.6687, 0.6654, 0.5527], ["C", 0.8375, 0.9997, 0.554], ["C", 0.6703, 0.1689, 0.5536], ["C", 0.8371, 0.5002, 0.5529], ["C", 0.0052, 0.8342, 0.552], ["C", 0.0021, 0.3351, 0.5526], ["Si", 0.1678, 0.6676, 0.5128], ["Si", 0.3345, 0.0005, 0.5138], ["Si", 0.1667, 0.1663, 0.5141], ["Si", 0.3322, 0.4997, 0.5127], ["Si", 0.5005, 0.8334, 0.5128], ["Si", 0.5005, 0.3332, 0.514], ["Si", 0.667, 0.6664, 0.5135], ["Si", 0.8344, 0.0002, 0.5142], ["Si", 0.6674, 0.1675, 0.5142], ["Si", 0.8334, 0.4993, 0.5137], ["Si", 0.0009, 0.8338, 0.5132], ["Si", 1.0, 0.3333, 0.5137], ["C", 0.1667, 0.5, 0.5004], ["C", 0.3333, 0.8333, 0.5004], ["C", 0.1667, 1.0, 0.5004], ["C", 0.3333, 0.3333, 0.5004], ["C", 0.5, 0.6667, 0.5004], ["C", 0.5, 0.1667, 0.5004], ["C", 0.6667, 0.5, 0.5004], ["C", 0.8333, 0.8333, 0.5004], ["C", 0.6667, 1.0, 0.5004], ["C", 0.8333, 0.3333, 0.5004], ["C", 0.0, 0.6667, 0.5004], ["C", 0.0, 0.1667, 0.5004], ["Si", 0.1667, 0.5, 0.4614], ["Si", 0.3333, 0.8333, 0.4614], ["Si", 0.1667, 1.0, 0.4614], ["Si", 0.3333, 0.3333, 0.4614], ["Si", 0.5, 0.6667, 0.4614], ["Si", 0.5, 0.1667, 0.4614], ["Si", 0.6667, 0.5, 0.4614], ["Si", 0.8333, 0.8333, 0.4614], ["Si", 0.6667, 1.0, 0.4614], ["Si", 0.8333, 0.3333, 0.4614], ["Si", 0.0, 0.6667, 0.4614], ["Si", 0.0, 0.1667, 0.4614], ["C", 0.1667, 0.6667, 0.4484], ["C", 0.3333, 0.0, 0.4484], ["C", 0.1667, 0.1667, 0.4484], ["C", 0.3333, 0.5, 0.4484], ["C", 0.5, 0.8333, 0.4484], ["C", 0.5, 0.3333, 0.4484], ["C", 0.6667, 0.6667, 0.4484], ["C", 0.8333, 0.0, 0.4484], ["C", 0.6667, 0.1667, 0.4484], ["C", 0.8333, 0.5, 0.4484], ["C", 0.0, 0.8333, 0.4484], ["C", 0.0, 0.3333, 0.4484], ["Si", 0.1667, 0.6667, 0.4094], ["Si", 0.3333, 0.0, 0.4094], ["Si", 0.1667, 0.1667, 0.4094], ["Si", 0.3333, 0.5, 0.4094], ["Si", 0.5, 0.8333, 0.4094], ["Si", 0.5, 0.3333, 0.4094], ["Si", 0.6667, 0.6667, 0.4094], ["Si", 0.8333, 0.0, 0.4094], ["Si", 0.6667, 0.1667, 0.4094], ["Si", 0.8333, 0.5, 0.4094], ["Si", 0.0, 0.8333, 0.4094], ["Si", 0.0, 0.3333, 0.4094], ["C", 1.0, 0.5, 0.3966], ["C", 0.1667, 0.8333, 0.3966], ["C", 0.0, 0.0, 0.3966], ["C", 0.1667, 0.3333, 0.3966], ["C", 0.3333, 0.6667, 0.3966], ["C", 0.3333, 0.1667, 0.3966], ["C", 0.5, 0.5, 0.3966], ["C", 0.6667, 0.8333, 0.3966], ["C", 0.5, 1.0, 0.3966], ["C", 0.6667, 0.3333, 0.3966], ["C", 0.8333, 0.6667, 0.3966], ["C", 0.8333, 0.1667, 0.3966], ["Si", 1.0, 0.5, 0.3575], ["Si", 0.1667, 0.8333, 0.3575], ["Si", 0.0, 0.0, 0.3575], ["Si", 0.1667, 0.3333, 0.3575], ["Si", 0.3333, 0.6667, 0.3575], ["Si", 0.3333, 0.1667, 0.3575], ["Si", 0.5, 0.5, 0.3575], ["Si", 0.6667, 0.8333, 0.3575], ["Si", 0.5, 1.0, 0.3575], ["Si", 0.6667, 0.3333, 0.3575], ["Si", 0.8333, 0.6667, 0.3575], ["Si", 0.8333, 0.1667, 0.3575], ["C", 0.1667, 0.6667, 0.3445], ["C", 0.3333, 0.0, 0.3445], ["C", 0.1667, 0.1667, 0.3445], ["C", 0.3333, 0.5, 0.3445], ["C", 0.5, 0.8333, 0.3445], ["C", 0.5, 0.3333, 0.3445], ["C", 0.6667, 0.6667, 0.3445], ["C", 0.8333, 0.0, 0.3445], ["C", 0.6667, 0.1667, 0.3445], ["C", 0.8333, 0.5, 0.3445], ["C", 0.0, 0.8333, 0.3445], ["C", 0.0, 0.3333, 0.3445], ["H", 0.1667, 0.6667, 0.3224], ["H", 0.3333, 0.0, 0.3224], ["H", 0.1667, 0.1667, 0.3224], ["H", 0.3333, 0.5, 0.3224], ["H", 0.5, 0.8333, 0.3224], ["H", 0.5, 0.3333, 0.3224], ["H", 0.6667, 0.6667, 0.3224], ["H", 0.8333, 0.0, 0.3224], ["H", 0.6667, 0.1667, 0.3224], ["H", 0.8333, 0.5, 0.3224], ["H", 0.0, 0.8333, 0.3224], ["H", 0.0, 0.3333, 0.3224], ["Si", 0.9979, 0.5008, 0.0031], ["Si", 0.1645, 0.8344, 0.001], ["Si", 0.9993, 0.0038, 0.9992], ["Si", 0.1659, 0.336, 0.001], ["Si", 0.3307, 0.6672, 0.0026], ["Si", 0.3279, 0.1665, 0.9989], ["Si", 0.4981, 0.5027, 0.0001], ["Si", 0.66, 0.8305, 0.0006], ["Si", 0.4976, 0.0014, 0.9979], ["Si", 0.6659, 0.335, 0.0003], ["Si", 0.8301, 0.6677, 0.9977], ["Si", 0.8314, 0.1709, 1.0], ["C", 0.1646, 0.6676, 0.0141], ["C", 0.3318, 0.0023, 0.0123], ["C", 0.1648, 0.168, 0.0134], ["C", 0.3323, 0.5016, 0.0139], ["C", 0.4967, 0.8352, 0.0134], ["C", 0.497, 0.3336, 0.0116], ["C", 0.6651, 0.6671, 0.0132], ["C", 0.8299, 0.0009, 0.0115], ["C", 0.6641, 0.1671, 0.0128], ["C", 0.8316, 0.5022, 0.0134], ["C", 0.9973, 0.8354, 0.012], ["C", 0.9981, 0.3338, 0.0138], ["Si", 0.1664, 0.667, 0.0528], ["Si", 0.3334, 0.0009, 0.0515], ["Si", 0.1665, 0.1664, 0.052], ["Si", 0.3336, 0.5003, 0.0525], ["Si", 0.4996, 0.834, 0.0521], ["Si", 0.4993, 0.3332, 0.0515], ["Si", 0.6667, 0.6667, 0.0518], ["Si", 0.8328, 0.0001, 0.0515], ["Si", 0.666, 0.1664, 0.0517], ["Si", 0.8327, 0.5006, 0.0521], ["Si", 0.9992, 0.8338, 0.0514], ["Si", 0.9993, 0.3329, 0.0525], ["C", 0.1667, 0.5, 0.0648], ["C", 0.3333, 0.8333, 0.0648], ["C", 0.1667, 1.0, 0.0648], ["C", 0.3333, 0.3333, 0.0648], ["C", 0.5, 0.6667, 0.0648], ["C", 0.5, 0.1667, 0.0648], ["C", 0.6667, 0.5, 0.0648], ["C", 0.8333, 0.8333, 0.0648], ["C", 0.6667, 1.0, 0.0648], ["C", 0.8333, 0.3333, 0.0648], ["C", 0.0, 0.6667, 0.0648], ["C", 0.0, 0.1667, 0.0648], ["Si", 0.1667, 0.5, 0.1039], ["Si", 0.3333, 0.8333, 0.1039], ["Si", 0.1667, 1.0, 0.1039], ["Si", 0.3333, 0.3333, 0.1039], ["Si", 0.5, 0.6667, 0.1039], ["Si", 0.5, 0.1667, 0.1039], ["Si", 0.6667, 0.5, 0.1039], ["Si", 0.8333, 0.8333, 0.1039], ["Si", 0.6667, 1.0, 0.1039], ["Si", 0.8333, 0.3333, 0.1039], ["Si", 0.0, 0.6667, 0.1039], ["Si", 0.0, 0.1667, 0.1039], ["C", 0.1667, 0.6667, 0.1169], ["C", 0.3333, 0.0, 0.1169], ["C", 0.1667, 0.1667, 0.1169], ["C", 0.3333, 0.5, 0.1169], ["C", 0.5, 0.8333, 0.1169], ["C", 0.5, 0.3333, 0.1169], ["C", 0.6667, 0.6667, 0.1169], ["C", 0.8333, 0.0, 0.1169], ["C", 0.6667, 0.1667, 0.1169], ["C", 0.8333, 0.5, 0.1169], ["C", 0.0, 0.8333, 0.1169], ["C", 0.0, 0.3333, 0.1169], ["Si", 0.1667, 0.6667, 0.1558], ["Si", 0.3333, 0.0, 0.1558], ["Si", 0.1667, 0.1667, 0.1558], ["Si", 0.3333, 0.5, 0.1558], ["Si", 0.5, 0.8333, 0.1558], ["Si", 0.5, 0.3333, 0.1558], ["Si", 0.6667, 0.6667, 0.1558], ["Si", 0.8333, 0.0, 0.1558], ["Si", 0.6667, 0.1667, 0.1558], ["Si", 0.8333, 0.5, 0.1558], ["Si", 0.0, 0.8333, 0.1558], ["Si", 0.0, 0.3333, 0.1558], ["C", 1.0, 0.5, 0.1687], ["C", 0.1667, 0.8333, 0.1687], ["C", 0.0, 0.0, 0.1687], ["C", 0.1667, 0.3333, 0.1687], ["C", 0.3333, 0.6667, 0.1687], ["C", 0.3333, 0.1667, 0.1687], ["C", 0.5, 0.5, 0.1687], ["C", 0.6667, 0.8333, 0.1687], ["C", 0.5, 1.0, 0.1687], ["C", 0.6667, 0.3333, 0.1687], ["C", 0.8333, 0.6667, 0.1687], ["C", 0.8333, 0.1667, 0.1687], ["Si", 1.0, 0.5, 0.2077], ["Si", 0.1667, 0.8333, 0.2077], ["Si", 0.0, 0.0, 0.2077], ["Si", 0.1667, 0.3333, 0.2077], ["Si", 0.3333, 0.6667, 0.2077], ["Si", 0.3333, 0.1667, 0.2077], ["Si", 0.5, 0.5, 0.2077], ["Si", 0.6667, 0.8333, 0.2077], ["Si", 0.5, 1.0, 0.2077], ["Si", 0.6667, 0.3333, 0.2077], ["Si", 0.8333, 0.6667, 0.2077], ["Si", 0.8333, 0.1667, 0.2077], ["C", 0.1667, 0.6667, 0.2207], ["C", 0.3333, 0.0, 0.2207], ["C", 0.1667, 0.1667, 0.2207], ["C", 0.3333, 0.5, 0.2207], ["C", 0.5, 0.8333, 0.2207], ["C", 0.5, 0.3333, 0.2207], ["C", 0.6667, 0.6667, 0.2207], ["C", 0.8333, 0.0, 0.2207], ["C", 0.6667, 0.1667, 0.2207], ["C", 0.8333, 0.5, 0.2207], ["C", 0.0, 0.8333, 0.2207], ["C", 0.0, 0.3333, 0.2207], ["H", 0.1667, 0.6667, 0.2428], ["H", 0.3333, 0.0, 0.2428], ["H", 0.1667, 0.1667, 0.2428], ["H", 0.3333, 0.5, 0.2428], ["H", 0.5, 0.8333, 0.2428], ["H", 0.5, 0.3333, 0.2428], ["H", 0.6667, 0.6667, 0.2428], ["H", 0.8333, 0.0, 0.2428], ["H", 0.6667, 0.1667, 0.2428], ["H", 0.8333, 0.5, 0.2428], ["H", 0.0, 0.8333, 0.2428], ["H", 0.0, 0.3333, 0.2428], ["O", 0.8541, 0.6795, 0.5984], ["Sr", 0.4998, 0.1399, 0.6299], ["O", 0.6192, 0.9888, 0.831], ["O", 0.0807, 0.0766, 0.7835], ["O", 0.8387, 0.1947, 0.9658], ["O", 0.4853, 0.0399, 0.7246], ["Al", 0.9295, 0.6758, 0.6679], ["O", 0.3045, 0.5069, 0.8251], ["O", 0.1653, 0.455, 0.8855], ["O", 0.0088, 0.027, 0.9654], ["Al", 0.6621, 0.0862, 0.8004], ["O", 0.0003, 0.5733, 0.8713], ["Al", 0.3394, 0.556, 0.7364], ["O", 0.2846, 0.3989, 0.7142], ["O", 0.0217, 0.7169, 0.7], ["Al", 0.89, 0.9548, 0.7893], ["Al", 0.0045, 0.8078, 0.6179], ["O", 0.6462, 0.8222, 0.5988], ["Al", 0.1735, 0.6226, 0.8878], ["Sr", 0.035, 0.4067, 0.8358], ["Sr", 0.5799, 0.094, 0.8697], ["O", 0.0466, 0.6839, 0.6419], ["O", 0.5554, 0.6899, 0.8582], ["O", 0.3415, 0.6729, 0.5992], ["O", 0.9379, 0.5544, 0.8035], ["O", 0.1649, 0.8254, 0.5995], ["O", 0.1756, 0.3429, 0.5994], ["O", 0.699, 0.6134, 0.7212], ["O", 0.7478, 0.1374, 0.6605], ["Al", 0.6737, 0.634, 0.7559], ["Sr", 0.2533, 0.9502, 0.6993], ["O", 0.1669, 0.813, 0.9676], ["O", 0.3408, 0.161, 0.6006], ["O", 0.8344, 0.2601, 0.8667], ["Sr", 0.828, 0.019, 0.8558], ["Sr", 0.66, 0.5039, 0.9305], ["Sr", 0.3231, 0.9808, 0.9328], ["Al", 0.1589, 0.6564, 0.9532], ["Al", 0.1892, 0.0677, 0.7577], ["O", 0.9326, 0.3463, 0.7006], ["O", 0.3068, 0.1622, 0.9646], ["O", 0.8023, 0.8209, 0.7631], ["Al", 0.4947, 0.8208, 0.6196], ["O", 0.4938, 0.9997, 0.9649], ["Sr", 0.885, 0.3747, 0.6307], ["O", 0.3212, 0.6593, 0.9674], ["O", 0.2166, 0.9157, 0.7537], ["O", 0.306, 0.1698, 0.6787], ["Al", 0.8437, 0.4092, 0.8835], ["Al", 0.5118, 0.7612, 0.8875], ["O", 0.3602, 0.8374, 0.6426], ["Al", 0.7823, 0.4237, 0.7851], ["Sr", 0.7995, 0.9948, 0.935], ["Sr", 0.7879, 0.6211, 0.8318], ["O", 0.7617, 0.516, 0.6662], ["O", 0.1292, 0.0896, 0.7255], ["Al", 0.8762, 0.1746, 0.6869], ["Al", 0.1884, 0.6828, 0.6217], ["O", 0.4085, 0.6995, 0.712], ["O", 0.6845, 0.3435, 0.9667], ["Al", 0.4137, 0.0386, 0.7571], ["Sr", 0.6494, 0.5792, 0.6273], ["O", 0.012, 0.9749, 0.6015], ["Al", 0.8411, 0.351, 0.9524], ["Sr", 0.4069, 0.7671, 0.823], ["Sr", 0.1656, 0.0527, 0.8336], ["Sr", 0.0541, 0.6518, 0.7568], ["Al", 0.4898, 0.3231, 0.8648], ["O", 0.35, 0.7587, 0.8743], ["O", 0.4973, 0.9775, 0.7809], ["O", 0.1377, 0.1879, 0.916], ["Sr", 0.1569, 0.5556, 0.6865], ["O", 0.8037, 0.063, 0.7849], ["O", 0.8208, 0.6608, 0.965], ["O", 0.4633, 0.5072, 0.5968], ["O", 0.0892, 0.19, 0.8576], ["Sr", 0.409, 0.3955, 0.7899], ["O", 0.7021, 0.2628, 0.8036], ["Al", 0.1836, 0.3002, 0.8863], ["O", 0.1901, 0.5328, 0.64], ["O", 0.3751, 0.1789, 0.7668], ["Sr", 0.5418, 0.9204, 0.682], ["O", 0.1686, 0.3348, 0.9677], ["O", 0.3786, 0.4338, 0.6462], ["O", 0.0404, 0.1749, 0.6778], ["O", 0.3781, 0.3892, 0.8794], ["O", 0.8479, 0.1749, 0.6006], ["O", 0.0046, 0.5013, 0.968], ["O", 0.923, 0.8262, 0.6516], ["O", 0.6352, 0.8152, 0.967], ["Sr", 0.8235, 0.9858, 0.6312], ["Sr", 0.5091, 0.5615, 0.6847], ["Al", 0.2008, 0.223, 0.6982], ["Sr", 0.7248, 0.3856, 0.7099], ["O", 0.8971, 0.8873, 0.8224], ["O", 0.8382, 0.3977, 0.9194], ["O", 0.6522, 0.9394, 0.8944], ["O", 0.4912, 0.516, 0.9664], ["O", 0.8414, 0.4059, 0.7527], ["Al", 0.3091, 0.493, 0.619], ["Al", 0.1618, 0.1872, 0.9509], ["Al", 0.4799, 0.6633, 0.9519], ["O", 0.3836, 0.1362, 0.8633], ["O", 0.6666, 0.3977, 0.879], ["O", 0.6731, 0.3434, 0.6018], ["O", 0.187, 0.7048, 0.9198], ["O", 0.7883, 0.0323, 0.7117], ["O", 0.1838, 0.5236, 0.7536], ["Al", 0.4229, 0.5118, 0.8502], ["O", 0.5049, 0.6646, 0.9174], ["O", 0.6786, 0.5168, 0.7812], ["Sr", 0.1938, 0.1862, 0.6345], ["O", 0.041, 0.5368, 0.5976], ["Sr", 0.9723, 0.276, 0.7476], ["Sr", 0.8938, 0.8746, 0.7104], ["Sr", 0.6075, 0.8942, 0.7463], ["O", 0.582, 0.7799, 0.6491], ["O", 0.5139, 0.9777, 0.5992], ["O", 0.4918, 0.6076, 0.7592], ["O", 0.5169, 0.4283, 0.8346]]}, "structure_after_r2scan": {"lattice_angstrom": [[9.228, 5.328, 0.0], [-9.228, 5.328, 0.0], [0.0, 0.0, 48.483]], "sites_fractional": [["Si", 0.0083, 0.5051, 0.5647], ["Si", 0.1709, 0.8337, 0.5646], ["Si", 0.0038, 0.9945, 0.5666], ["Si", 0.167, 0.3333, 0.5653], ["Si", 0.336, 0.6675, 0.5628], ["Si", 0.3373, 0.167, 0.5665], ["Si", 0.494, 0.501, 0.564], ["Si", 0.6652, 0.8311, 0.5647], ["Si", 0.505, 0.9968, 0.5651], ["Si", 0.6691, 0.3336, 0.5673], ["Si", 0.8372, 0.6668, 0.5644], ["Si", 0.8379, 0.1669, 0.567], ["C", 0.1719, 0.6703, 0.5511], ["C", 0.3377, 0.0006, 0.553], ["C", 0.1678, 0.1649, 0.5536], ["C", 0.3298, 0.4993, 0.5507], ["C", 0.5017, 0.832, 0.5509], ["C", 0.5022, 0.3351, 0.5533], ["C", 0.6682, 0.6654, 0.5525], ["C", 0.8369, 0.9983, 0.5537], ["C", 0.6696, 0.1669, 0.5535], ["C", 0.8359, 0.4991, 0.5529], ["C", 0.0038, 0.8325, 0.5519], ["C", 0.0014, 0.3337, 0.5526], ["Si", 0.1677, 0.6674, 0.5127], ["Si", 0.3342, 0.0002, 0.5137], ["Si", 0.1664, 0.166, 0.514], ["Si", 0.3321, 0.4996, 0.5126], ["Si", 0.5001, 0.8332, 0.5127], ["Si", 0.5006, 0.3334, 0.5139], ["Si", 0.667, 0.6663, 0.5134], ["Si", 0.8344, 0.9999, 0.5141], ["Si", 0.6673, 0.1671, 0.5141], ["Si", 0.8332, 0.4991, 0.5137], ["Si", 0.0007, 0.8335, 0.5132], ["Si", 0.9999, 0.3331, 0.5137], ["C", 0.1667, 0.5, 0.5004], ["C", 0.3333, 0.8333, 0.5004], ["C", 0.1667, 1.0, 0.5004], ["C", 0.3333, 0.3333, 0.5004], ["C", 0.5, 0.6667, 0.5004], ["C", 0.5, 0.1667, 0.5004], ["C", 0.6667, 0.5, 0.5004], ["C", 0.8333, 0.8333, 0.5004], ["C", 0.6667, 1.0, 0.5004], ["C", 0.8333, 0.3333, 0.5004], ["C", 0.0, 0.6667, 0.5004], ["C", 0.0, 0.1667, 0.5004], ["Si", 0.1667, 0.5, 0.4614], ["Si", 0.3333, 0.8333, 0.4614], ["Si", 0.1667, 1.0, 0.4614], ["Si", 0.3333, 0.3333, 0.4614], ["Si", 0.5, 0.6667, 0.4614], ["Si", 0.5, 0.1667, 0.4614], ["Si", 0.6667, 0.5, 0.4614], ["Si", 0.8333, 0.8333, 0.4614], ["Si", 0.6667, 1.0, 0.4614], ["Si", 0.8333, 0.3333, 0.4614], ["Si", 0.0, 0.6667, 0.4614], ["Si", 0.0, 0.1667, 0.4614], ["C", 0.1667, 0.6667, 0.4484], ["C", 0.3333, 0.0, 0.4484], ["C", 0.1667, 0.1667, 0.4484], ["C", 0.3333, 0.5, 0.4484], ["C", 0.5, 0.8333, 0.4484], ["C", 0.5, 0.3333, 0.4484], ["C", 0.6667, 0.6667, 0.4484], ["C", 0.8333, 0.0, 0.4484], ["C", 0.6667, 0.1667, 0.4484], ["C", 0.8333, 0.5, 0.4484], ["C", 0.0, 0.8333, 0.4484], ["C", 0.0, 0.3333, 0.4484], ["Si", 0.1667, 0.6667, 0.4094], ["Si", 0.3333, 0.0, 0.4094], ["Si", 0.1667, 0.1667, 0.4094], ["Si", 0.3333, 0.5, 0.4094], ["Si", 0.5, 0.8333, 0.4094], ["Si", 0.5, 0.3333, 0.4094], ["Si", 0.6667, 0.6667, 0.4094], ["Si", 0.8333, 0.0, 0.4094], ["Si", 0.6667, 0.1667, 0.4094], ["Si", 0.8333, 0.5, 0.4094], ["Si", 0.0, 0.8333, 0.4094], ["Si", 0.0, 0.3333, 0.4094], ["C", 1.0, 0.5, 0.3966], ["C", 0.1667, 0.8333, 0.3966], ["C", 0.0, 0.0, 0.3966], ["C", 0.1667, 0.3333, 0.3966], ["C", 0.3333, 0.6667, 0.3966], ["C", 0.3333, 0.1667, 0.3966], ["C", 0.5, 0.5, 0.3966], ["C", 0.6667, 0.8333, 0.3966], ["C", 0.5, 1.0, 0.3966], ["C", 0.6667, 0.3333, 0.3966], ["C", 0.8333, 0.6667, 0.3966], ["C", 0.8333, 0.1667, 0.3966], ["Si", 1.0, 0.5, 0.3575], ["Si", 0.1667, 0.8333, 0.3575], ["Si", 0.0, 0.0, 0.3575], ["Si", 0.1667, 0.3333, 0.3575], ["Si", 0.3333, 0.6667, 0.3575], ["Si", 0.3333, 0.1667, 0.3575], ["Si", 0.5, 0.5, 0.3575], ["Si", 0.6667, 0.8333, 0.3575], ["Si", 0.5, 1.0, 0.3575], ["Si", 0.6667, 0.3333, 0.3575], ["Si", 0.8333, 0.6667, 0.3575], ["Si", 0.8333, 0.1667, 0.3575], ["C", 0.1667, 0.6667, 0.3445], ["C", 0.3333, 0.0, 0.3445], ["C", 0.1667, 0.1667, 0.3445], ["C", 0.3333, 0.5, 0.3445], ["C", 0.5, 0.8333, 0.3445], ["C", 0.5, 0.3333, 0.3445], ["C", 0.6667, 0.6667, 0.3445], ["C", 0.8333, 0.0, 0.3445], ["C", 0.6667, 0.1667, 0.3445], ["C", 0.8333, 0.5, 0.3445], ["C", 0.0, 0.8333, 0.3445], ["C", 0.0, 0.3333, 0.3445], ["H", 0.1667, 0.6667, 0.3224], ["H", 0.3333, 0.0, 0.3224], ["H", 0.1667, 0.1667, 0.3224], ["H", 0.3333, 0.5, 0.3224], ["H", 0.5, 0.8333, 0.3224], ["H", 0.5, 0.3333, 0.3224], ["H", 0.6667, 0.6667, 0.3224], ["H", 0.8333, 0.0, 0.3224], ["H", 0.6667, 0.1667, 0.3224], ["H", 0.8333, 0.5, 0.3224], ["H", 0.0, 0.8333, 0.3224], ["H", 0.0, 0.3333, 0.3224], ["Si", 0.9974, 0.4995, 0.003], ["Si", 0.1639, 0.8331, 0.0008], ["Si", 0.9989, 0.0027, 0.9987], ["Si", 0.1654, 0.3347, 0.0005], ["Si", 0.3304, 0.666, 0.0025], ["Si", 0.3279, 0.1653, 0.9989], ["Si", 0.4977, 0.5011, 1.0], ["Si", 0.6588, 0.8281, 0.0005], ["Si", 0.4984, 0.0005, 0.998], ["Si", 0.666, 0.334, 0.0001], ["Si", 0.83, 0.6667, 0.9976], ["Si", 0.8313, 0.1701, 0.0002], ["C", 0.1643, 0.6664, 0.014], ["C", 0.3317, 0.001, 0.0121], ["C", 0.1644, 0.1669, 0.0131], ["C", 0.3318, 0.5002, 0.0136], ["C", 0.4964, 0.8339, 0.0133], ["C", 0.4971, 0.3326, 0.0114], ["C", 0.6649, 0.6657, 0.0131], ["C", 0.8292, 0.9994, 0.0112], ["C", 0.664, 0.1664, 0.0128], ["C", 0.8314, 0.5014, 0.0132], ["C", 0.9972, 0.8347, 0.0117], ["C", 0.9986, 0.3332, 0.0137], ["Si", 0.1663, 0.6667, 0.0527], ["Si", 0.3333, 0.0006, 0.0514], ["Si", 0.1663, 0.1662, 0.0518], ["Si", 0.3334, 0.4999, 0.0523], ["Si", 0.4995, 0.8337, 0.0521], ["Si", 0.4994, 0.333, 0.0514], ["Si", 0.6666, 0.6663, 0.0517], ["Si", 0.8326, 0.9997, 0.0513], ["Si", 0.6659, 0.1663, 0.0517], ["Si", 0.8326, 0.5004, 0.052], ["Si", 0.9992, 0.8338, 0.0512], ["Si", 0.9995, 0.3328, 0.0524], ["C", 0.1667, 0.5, 0.0648], ["C", 0.3333, 0.8333, 0.0648], ["C", 0.1667, 1.0, 0.0648], ["C", 0.3333, 0.3333, 0.0648], ["C", 0.5, 0.6667, 0.0648], ["C", 0.5, 0.1667, 0.0648], ["C", 0.6667, 0.5, 0.0648], ["C", 0.8333, 0.8333, 0.0648], ["C", 0.6667, 1.0, 0.0648], ["C", 0.8333, 0.3333, 0.0648], ["C", 0.0, 0.6667, 0.0648], ["C", 0.0, 0.1667, 0.0648], ["Si", 0.1667, 0.5, 0.1039], ["Si", 0.3333, 0.8333, 0.1039], ["Si", 0.1667, 1.0, 0.1039], ["Si", 0.3333, 0.3333, 0.1039], ["Si", 0.5, 0.6667, 0.1039], ["Si", 0.5, 0.1667, 0.1039], ["Si", 0.6667, 0.5, 0.1039], ["Si", 0.8333, 0.8333, 0.1039], ["Si", 0.6667, 1.0, 0.1039], ["Si", 0.8333, 0.3333, 0.1039], ["Si", 0.0, 0.6667, 0.1039], ["Si", 0.0, 0.1667, 0.1039], ["C", 0.1667, 0.6667, 0.1169], ["C", 0.3333, 0.0, 0.1169], ["C", 0.1667, 0.1667, 0.1169], ["C", 0.3333, 0.5, 0.1169], ["C", 0.5, 0.8333, 0.1169], ["C", 0.5, 0.3333, 0.1169], ["C", 0.6667, 0.6667, 0.1169], ["C", 0.8333, 0.0, 0.1169], ["C", 0.6667, 0.1667, 0.1169], ["C", 0.8333, 0.5, 0.1169], ["C", 0.0, 0.8333, 0.1169], ["C", 0.0, 0.3333, 0.1169], ["Si", 0.1667, 0.6667, 0.1558], ["Si", 0.3333, 0.0, 0.1558], ["Si", 0.1667, 0.1667, 0.1558], ["Si", 0.3333, 0.5, 0.1558], ["Si", 0.5, 0.8333, 0.1558], ["Si", 0.5, 0.3333, 0.1558], ["Si", 0.6667, 0.6667, 0.1558], ["Si", 0.8333, 0.0, 0.1558], ["Si", 0.6667, 0.1667, 0.1558], ["Si", 0.8333, 0.5, 0.1558], ["Si", 0.0, 0.8333, 0.1558], ["Si", 0.0, 0.3333, 0.1558], ["C", 1.0, 0.5, 0.1687], ["C", 0.1667, 0.8333, 0.1687], ["C", 0.0, 0.0, 0.1687], ["C", 0.1667, 0.3333, 0.1687], ["C", 0.3333, 0.6667, 0.1687], ["C", 0.3333, 0.1667, 0.1687], ["C", 0.5, 0.5, 0.1687], ["C", 0.6667, 0.8333, 0.1687], ["C", 0.5, 1.0, 0.1687], ["C", 0.6667, 0.3333, 0.1687], ["C", 0.8333, 0.6667, 0.1687], ["C", 0.8333, 0.1667, 0.1687], ["Si", 1.0, 0.5, 0.2077], ["Si", 0.1667, 0.8333, 0.2077], ["Si", 0.0, 0.0, 0.2077], ["Si", 0.1667, 0.3333, 0.2077], ["Si", 0.3333, 0.6667, 0.2077], ["Si", 0.3333, 0.1667, 0.2077], ["Si", 0.5, 0.5, 0.2077], ["Si", 0.6667, 0.8333, 0.2077], ["Si", 0.5, 1.0, 0.2077], ["Si", 0.6667, 0.3333, 0.2077], ["Si", 0.8333, 0.6667, 0.2077], ["Si", 0.8333, 0.1667, 0.2077], ["C", 0.1667, 0.6667, 0.2207], ["C", 0.3333, 0.0, 0.2207], ["C", 0.1667, 0.1667, 0.2207], ["C", 0.3333, 0.5, 0.2207], ["C", 0.5, 0.8333, 0.2207], ["C", 0.5, 0.3333, 0.2207], ["C", 0.6667, 0.6667, 0.2207], ["C", 0.8333, 0.0, 0.2207], ["C", 0.6667, 0.1667, 0.2207], ["C", 0.8333, 0.5, 0.2207], ["C", 0.0, 0.8333, 0.2207], ["C", 0.0, 0.3333, 0.2207], ["H", 0.1667, 0.6667, 0.2428], ["H", 0.3333, 0.0, 0.2428], ["H", 0.1667, 0.1667, 0.2428], ["H", 0.3333, 0.5, 0.2428], ["H", 0.5, 0.8333, 0.2428], ["H", 0.5, 0.3333, 0.2428], ["H", 0.6667, 0.6667, 0.2428], ["H", 0.8333, 0.0, 0.2428], ["H", 0.6667, 0.1667, 0.2428], ["H", 0.8333, 0.5, 0.2428], ["H", 0.0, 0.8333, 0.2428], ["H", 0.0, 0.3333, 0.2428], ["O", 0.8491, 0.6777, 0.5984], ["Sr", 0.4833, 0.1252, 0.6303], ["O", 0.624, 0.9851, 0.8309], ["O", 0.0796, 0.0736, 0.7809], ["O", 0.8384, 0.1939, 0.9661], ["O", 0.4864, 0.0281, 0.7248], ["Al", 0.9332, 0.6665, 0.6678], ["O", 0.3183, 0.5056, 0.8239], ["O", 0.1712, 0.4532, 0.8845], ["O", 0.008, 0.0261, 0.9647], ["Al", 0.6632, 0.0786, 0.8], ["O", 0.9999, 0.5658, 0.8706], ["Al", 0.3519, 0.5434, 0.7346], ["O", 0.3041, 0.3923, 0.7115], ["O", 0.029, 0.7043, 0.6995], ["Al", 0.8916, 0.9491, 0.7881], ["Al", 0.002, 0.8017, 0.6179], ["O", 0.642, 0.8244, 0.598], ["Al", 0.1725, 0.6174, 0.8877], ["Sr", 0.0461, 0.3982, 0.836], ["Sr", 0.5835, 0.0964, 0.8685], ["O", 0.0459, 0.6801, 0.6408], ["O", 0.5567, 0.6993, 0.8586], ["O", 0.339, 0.6721, 0.5988], ["O", 0.9521, 0.5424, 0.8028], ["O", 0.1623, 0.8212, 0.5991], ["O", 0.1786, 0.3443, 0.599], ["O", 0.7122, 0.6114, 0.7193], ["O", 0.7564, 0.1287, 0.6602], ["Al", 0.6865, 0.6299, 0.7541], ["Sr", 0.2575, 0.9386, 0.6982], ["O", 0.1663, 0.8107, 0.9673], ["O", 0.3415, 0.163, 0.5999], ["O", 0.8388, 0.2549, 0.8656], ["Sr", 0.8273, 0.0092, 0.8563], ["Sr", 0.6613, 0.5001, 0.9316], ["Sr", 0.3241, 0.9789, 0.9342], ["Al", 0.158, 0.6539, 0.9534], ["Al", 0.1942, 0.061, 0.7568], ["O", 0.9397, 0.3376, 0.7002], ["O", 0.3077, 0.16, 0.9645], ["O", 0.808, 0.8169, 0.7616], ["Al", 0.4925, 0.8201, 0.6189], ["O", 0.4982, 0.9995, 0.9648], ["Sr", 0.8859, 0.3631, 0.6303], ["O", 0.3199, 0.6572, 0.9672], ["O", 0.2184, 0.9065, 0.7538], ["O", 0.3097, 0.1532, 0.6752], ["Al", 0.8468, 0.4007, 0.8834], ["Al", 0.5072, 0.7633, 0.888], ["O", 0.3603, 0.8395, 0.6427], ["Al", 0.7943, 0.4166, 0.7842], ["Sr", 0.7884, 0.9933, 0.9364], ["Sr", 0.8164, 0.6214, 0.8311], ["O", 0.7703, 0.5011, 0.6653], ["O", 0.1458, 0.0823, 0.7234], ["Al", 0.8841, 0.1669, 0.6865], ["Al", 0.1857, 0.6769, 0.6209], ["O", 0.4189, 0.6926, 0.7111], ["O", 0.6852, 0.3421, 0.9663], ["Al", 0.4146, 0.0275, 0.7574], ["Sr", 0.6437, 0.5305, 0.6255], ["O", 0.0105, 0.9702, 0.6012], ["Al", 0.8426, 0.3494, 0.9525], ["Sr", 0.4087, 0.7659, 0.8233], ["Sr", 0.1707, 0.0616, 0.8306], ["Sr", 0.0674, 0.6399, 0.7552], ["Al", 0.502, 0.3278, 0.8621], ["O", 0.345, 0.7577, 0.8739], ["O", 0.4967, 0.9649, 0.7812], ["O", 0.1546, 0.1895, 0.9152], ["Sr", 0.1654, 0.5438, 0.6862], ["O", 0.8027, 0.0542, 0.7841], ["O", 0.8218, 0.6603, 0.9646], ["O", 0.4674, 0.5129, 0.5966], ["O", 0.0919, 0.1899, 0.8569], ["Sr", 0.4343, 0.3959, 0.7899], ["O", 0.7009, 0.2548, 0.8019], ["Al", 0.1921, 0.2995, 0.8855], ["O", 0.1934, 0.531, 0.6395], ["O", 0.378, 0.1694, 0.7672], ["Sr", 0.5482, 0.9198, 0.6817], ["O", 0.1675, 0.3322, 0.9671], ["O", 0.3797, 0.4274, 0.6458], ["O", 0.0487, 0.1682, 0.6777], ["O", 0.385, 0.3867, 0.8769], ["O", 0.8487, 0.1685, 0.6003], ["O", 0.0038, 0.4998, 0.9678], ["O", 0.9237, 0.8188, 0.6527], ["O", 0.6316, 0.8093, 0.9669], ["Sr", 0.8183, 0.9716, 0.6305], ["Sr", 0.5236, 0.571, 0.6821], ["Al", 0.215, 0.2157, 0.6961], ["Sr", 0.7362, 0.383, 0.7096], ["O", 0.9025, 0.8837, 0.8211], ["O", 0.8422, 0.3882, 0.919], ["O", 0.6478, 0.941, 0.8947], ["O", 0.4905, 0.5123, 0.966], ["O", 0.8538, 0.398, 0.7521], ["Al", 0.3139, 0.4922, 0.6188], ["Al", 0.1636, 0.1856, 0.9507], ["Al", 0.4767, 0.6581, 0.9519], ["O", 0.3956, 0.1447, 0.8556], ["O", 0.6691, 0.3859, 0.879], ["O", 0.6707, 0.3365, 0.6014], ["O", 0.1815, 0.697, 0.9196], ["O", 0.7937, 0.0237, 0.7113], ["O", 0.1919, 0.5076, 0.7505], ["Al", 0.4384, 0.5199, 0.8496], ["O", 0.4987, 0.6633, 0.9173], ["O", 0.6979, 0.5156, 0.7793], ["Sr", 0.1878, 0.1806, 0.6329], ["O", 0.0379, 0.5319, 0.5975], ["Sr", 0.9765, 0.2631, 0.747], ["Sr", 0.9044, 0.8728, 0.709], ["Sr", 0.6095, 0.8836, 0.7459], ["O", 0.5761, 0.7764, 0.6482], ["O", 0.5089, 0.9759, 0.5987], ["O", 0.5029, 0.596, 0.7575], ["O", 0.5478, 0.4526, 0.8345]]}, "definitions": "The barrier for holes is the channel's valence edge less the insulator's, and that for electrons is the insulator's conduction edge less the channel's. By our own rule, the glass's valence edge passes over one filled level for every 20 anions, which in oxides usually puts it 0.2 to 0.7 eV under the highest, and with nitrogen can put it further. Its conduction edge passes over up to as many empty levels that are spread over fewer than ten atoms.", "run_times": ["r²SCAN and HSE06 on the channel's crystal (8 atoms): 8 s on 16 vCPUs (Intel Xeon).", "melt, quench and vibrations of the glass with PET-MAD, 6 runs (108 atoms): 1,453 to 2,055 s each on 4 vCPUs (AMD EPYC).", "r²SCAN relaxation of the glass in the DFT code, 6 runs (108 atoms): 130 to 742 s each on 16 vCPUs (AMD EPYC).", "levels of the glass in the DFT code, once with HSE06 and twice with dielectric-dependent PBE0, 6 runs (108 atoms): 203 to 327 s each on 16 vCPUs (AMD EPYC).", "melt and quench of the insulator on the channel with PET-MAD, 10 runs (288 atoms): 897 to 3,015 s each on 16 vCPUs (AMD EPYC, Intel Xeon).", "r²SCAN relaxation of the stack in the DFT code, 10 runs (384 atoms): 194 to 441 s each on 16 vCPUs (AMD EPYC, Intel Xeon)."]}